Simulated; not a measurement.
{"formula": "YZr2Ir2In3", "space_group": "Amm2", "property": "relaxed structure and formation energy", "method": {"name": "r²SCAN", "program": "dft", "known_error": "On alloys and other crystals with few anions or none in our tests, it missed measured formation enthalpies by 0.05 eV per atom and volumes by 1.5% on average. Its competing phases and elements may have used any of our builds. Put on one zero, their energies agreed within 0.13 meV per atom in nine of ten, but about one magnetic run in fifty ended in another state."}, "notes": ["A learned potential took the relaxation's first steps, and DFT finished it. No distortion of lower symmetry was looked for, except any that an order of spins or orbitals brings, so the crystal may be unstable against one.", "The values with spin–orbit coupling rest on a further run, with no atom moved. All the others leave it out.", "The hull is built from a list of measured and predicted phases of these elements, in the same method. Most of those were relaxed by a learned potential and then loosely by DFT, which in a few left the potential's cell as it was.", "In our tests the cohesive energies of 22 transition metals missed by 0.4 eV per atom on average, and a compound carries its elements' errors in proportion.", "The states at the Fermi level are averaged over about 0.1 eV.", "A label such as In1 counts that element's sites, in the structure's order.", "Our list of phases has no other structure of this formula, so none was compared."], "structure": {"cell": {"a": 3.391, "b": 13.227, "c": 7.499}, "sites": [["Y", "2a", 0, 0, 0], ["Zr", "4d", 0, 0.2131, 0.3677], ["Ir", "4e", 0.5, 0.1732, 0.0836], ["In", "2b", 0.5, 0, 0.3515], ["In", "4e", 0.5, 0.1178, 0.6935]], "relaxed_in": "r²SCAN", "before_relaxation": {"source": "a calculated one from the Open Quantum Materials Database", "space_group": "Amm2", "cell": {"a": 3.4, "b": 13.283, "c": 7.546}, "sites": [["Y", "2a", 0, 0, 0], ["Zr", "4d", 0, 0.212, 0.3694], ["Ir", "4e", 0.5, 0.1729, 0.0846], ["In", "2b", 0.5, 0, 0.3524], ["In", "4e", 0.5, 0.1178, 0.6948]]}}, "values": {"formation_energy_eV_per_atom": -0.725, "energy_above_hull_meV_per_atom": 39, "cohesive_energy_eV_per_atom": 5.34, "band_gap_eV": 0.0, "states_at_fermi_level_per_eV_per_atom": 0.55, "unenhanced_sommerfeld_coefficient_mJ_per_K2_per_mol_of_atoms": 1.29, "density_g_per_cm3": 9.88, "volume_Å3_per_atom": 21.02, "magnetic_order": "none", "formation_energy_with_spin_orbit_eV_per_atom": -0.721, "band_gap_with_spin_orbit_eV": 0.0, "states_at_fermi_level_with_spin_orbit_per_eV_per_atom": 0.54, "dimensions_of_bonding": 3, "is_polar": true, "nearest_neighbours_Å": {"Zr–Ir": 2.77, "Ir–In": 2.88, "Y–Ir": 2.92, "In–In": 3.0}, "neighbours": {"Y": "4 Ir at 2.92 Å, 6 In (2 at 3.13 and 4 at 3.25 Å) and 2 Y at 3.39 Å", "Zr": "4 Ir (2 at 2.77 and 2 at 2.78 Å), 6 In (2 at 3.10, 2 at 3.23 and 2 at 3.29 Å) and 2 Zr at 3.39 Å", "Ir": "4 Zr (2 at 2.77 and 2 at 2.78 Å), 3 In (1 at 2.88, 1 at 3.02 and 1 at 3.05 Å) and 2 Y at 2.92 Å", "In1": "4 In (2 at 3.00 and 2 at 3.39 Å), 2 Ir at 3.05 Å, 2 Y at 3.13 Å and 4 Zr at 3.29 Å", "In2": "2 Ir at 2.88 and 3.02 Å, 4 In (1 at 3.00, 1 at 3.12 and 2 at 3.39 Å), 4 Zr (2 at 3.10 and 2 at 3.23 Å) and 2 Y at 3.25 Å"}, "shortest_distances_of_other_pairs_Å": {"Ir–Ir": 3.39, "Y–Zr": 3.92}, "lowest_mixture_of_other_formulas": [{"formula": "Zr3Ir2In3", "space_group": "P-62m", "share_of_atoms": 0.5, "formation_energy_eV_per_atom": -0.732, "structure_is_from": "OQMD"}, {"formula": "Y3IrIn5", "space_group": "P-62m", "share_of_atoms": 0.188, "formation_energy_eV_per_atom": -0.704, "structure_is_from": "Alexandria"}, {"formula": "Y3Ir2In4", "space_group": "P-6", "share_of_atoms": 0.188, "formation_energy_eV_per_atom": -0.767, "structure_is_by_analogy": true}, {"formula": "ZrIr", "space_group": "Cmcm", "share_of_atoms": 0.125, "formation_energy_eV_per_atom": -0.972, "structure_is_from": "the Materials Project"}], "energy_above_that_mixture_meV_per_atom": 39}, "notes_on_the_results": {"notes": ["The formation energy is relative to hcp Y (ferromagnetic in r²SCAN, unlike the real metal; the moments lower that metal by about 40 meV per Y atom), ω-Zr (lower in r²SCAN than its usual form), fcc Ir and tetragonal In.", "No lower state came from starting with parallel or opposed spins."]}, "run_times": {"relaxation_and_ground_state": ["The learned potential PET-MAD, first guess at the structure, which DFT may not use (8 atoms): 9 s on 4 vCPUs (AMD EPYC).", "r²SCAN single point, 8 runs (8 atoms): from 13 s (192 k-points, light settings) to 35 s (192 k-points, spin-polarised, light settings) on 4 vCPUs (AMD EPYC), summing to 3.0 min.", "r²SCAN single point, 4 runs (16 atoms, spin-polarised, light settings): from 15 s (96 k-points) to 18 s (120 k-points) on 16 vCPUs (AMD EPYC), summing to 64 s.", "r²SCAN relaxation, 2 runs (8 atoms): 10 s (210 k-points, 5 steps) and 15 s (540 k-points, 4 steps) on 16 vCPUs (AMD EPYC).", "r²SCAN single point with band energies (8 atoms, 288 k-points, bands at 215 k-points): 16 s on 16 vCPUs (AMD EPYC).", "r²SCAN single point with density of states (8 atoms, 144 k-points, 1,152-point k-mesh for the density of states): 10 s on 16 vCPUs (AMD EPYC).", "r²SCAN+SOC single point with density of states (8 atoms, 144 k-points, 1,152-point k-mesh for the density of states): 33 s on 16 vCPUs (AMD EPYC).", "Together these used 52 vCPU-minutes."]}}